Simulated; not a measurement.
{"formula": "Cu8AgAl4", "space_group": "Pmm2", "property": "optical response and colour of a metal", "method": {"name": "r²SCAN", "program": "dft", "known_error": "In our tests on 21 metals, its reflectance near 633 nm missed the measured one by 4 percentage points in the median, but by 19 to 28 in copper, TiN and AuAl₂, and in an earlier test by 38 in VN."}, "notes": ["The spectrum is that of independent particles, without local fields or spin–orbit coupling. The free electrons' damping isn't calculated, but taken as 0.1 eV. The transitions between bands are smeared by 0.1 eV, and their lifetimes, which would smooth peaks and dips, are left out.", "A reflectance is a flat surface's at normal incidence, and the colour is that of its mirror reflection in daylight. They and ε are means over polarisations. The film is free-standing and has that mean ε, and the sunlight is AM1.5G. The sphere is far smaller than the wavelength, and a value for a range is a mean over photon energy.", "r²SCAN puts the filled d bands of Cu too high, so any transitions from them begin too low, in a true metal by some tenths of an eV.", "The lowest plasmon is taken as the first energy at which ε₁ rises through zero with an ε₂ under 2, or under 5 if that zero is sharp. The strongest peak of energy loss can lie far higher. Over 8 eV ε₁ often grazes zero, so the plasmon can be many eV wide, and another zero could have counted. Its energy hasn't been tested against measurement."], "structure": {"cell": {"a": 2.779, "b": 4.092, "c": 15.149}, "sites": [["Cu", "1a", 0, 0, 0], ["Cu", "1a", 0, 0, 0.2814], ["Cu", "1b", 0, 0.5, 0.098], ["Cu", "1b", 0, 0.5, 0.6778], ["Cu", "1c", 0.5, 0, 0.4206], ["Cu", "1c", 0.5, 0, 0.6902], ["Cu", "1d", 0.5, 0.5, 0.243], ["Cu", "1d", 0.5, 0.5, 0.5329], ["Ag", "1a", 0, 0, 0.8342], ["Al", "1a", 0, 0, 0.5585], ["Al", "1b", 0, 0.5, 0.3877], ["Al", "1c", 0.5, 0, 0.1402], ["Al", "1d", 0.5, 0.5, 0.9474]], "relaxed_in": "r²SCAN", "starting_structure": "a calculated one from the Alexandria database"}, "values": {"unscreened_plasma_energy_of_free_electrons_eV": 5.7, "least_unscreened_plasma_energy_over_polarisations_eV": 3.96, "polarisation_of_plasmon_and_onset": "along b", "lowest_plasmon_eV": 14.83, "interband_onset_eV": null, "reflectance_percent": {"450 nm": 61, "550 nm": 63, "633 nm": 64, "650 nm": 65}, "permittivity_at_633_nm": {"ε1": -9.4, "ε2": 19}, "interband_ε2": {"0.5 eV": 106, "0.75 eV": 65, "1 eV": 39, "1.25 eV": 30, "1.5 eV": 29, "2 eV": 18, "3 eV": 12, "5 eV": 5.6}, "plasmonic_quality_−ε1/ε2_at_633_nm": 0.51, "colour_CIELAB": {"L*": 83, "a*": -1, "b*": 1, "C*": 2}, "sunlight_absorbed_by_an_opaque_piece_percent": 29, "daylight_through_a_10_nm_film_percent": 22, "width_of_hyperbolic_range_eV": 0.0, "absorption_of_a_small_sphere_in_water_um2_per_um3": {"400 to 700 nm": 15, "700 to 1350 nm": 3.6}, "mean_interband_ε2_from_800_to_2500_nm": 50}, "ground_state": {"method": "r²SCAN", "program": "dft", "energy_above_hull_meV_per_atom": 104, "magnetic_order": "none"}, "notes_on_the_results": {"notes": ["The free electrons' plasma energy is 5.70 eV (5.9 along a, 6.9 along b and 4.0 along c). The plasmon is given for light polarised along b, where the crystal conducts best. With the transitions between bands, the lowest plasmon lies at 14.83 eV, where that polarisation's ε₁ rises through zero and ε₂, with the free electrons' part, is 0.93.", "For light polarised along b, the ε₂ of the transitions between bands is already over 1 at 0.3 eV, the lowest energy that is looked at, so no onset is given. A clear window, in which it stays under 1 just above the plasmon, is looked for only where the plasmon lies under 5 eV.", "At 633 nm, depending on the polarisation, it reflects 62% along a, 63% along b and 67% along c, a contrast of 5 points.", "The absorption of a small sphere of it in water has no strong, clear peak between 0.5 and 5 eV, but rises to 93 μm² per μm³ by 5 eV. The sphere's plasmon needs ε₁ near −3.5 and a small ε₂.", "From 0.38 eV to 0.60 eV, ε₁ is negative for one polarisation and positive for another. But to count as hyperbolic it has to be larger in size than ε₂ in both, and no such range is 0.05 eV wide. Within that stretch it comes nearest at 0.52 eV, where ε is −148 + 131i along a, −151 + 107i along b and 17 + 138i along c."]}, "run_times": {"this_property": ["r²SCAN single point with independent-particle optics (13 atoms, 352 k-points, 176-point k-mesh for the optics, 149 bands, k·p interpolation between the k-points): 5.5 min on 4 vCPUs (Intel Xeon)."]}}